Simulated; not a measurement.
{"formula": "Hf2NbPt", "space_group": "P4/mmm", "property": "plasma frequency and Fermi velocity", "method": {"name": "r²SCAN", "program": "The DFT code and BoltzTraP2 26.3.1", "known_error": "In our tests on 28 metals, its plasma frequencies missed the measured ones by 13% in the median and were mostly too high, most of all in the magnets Fe and FeSn, at 1.7 and 2.6 times the measured."}, "notes": ["BoltzTraP2 interpolated the bands from 605 irreducible k-points. The sums over the Fermi surface are at 300 K, without spin–orbit coupling. The plasma frequency is Drude's, unscreened. All electrons are taken to have one mean free path λ, which isn't calculated. Correlations that make electrons heavier are left out."], "structure": {"cell": {"a": 3.351, "c": 6.694}, "sites": [["Hf", "2g", 0, 0, 0.2555], ["Nb", "1c", 0.5, 0.5, 0], ["Pt", "1d", 0.5, 0.5, 0.5]], "relaxed_in": "r²SCAN", "starting_structure": "a calculated one from the Alexandria database"}, "values": {"plasma_frequency_eV": 5.63, "rms_fermi_velocity_1e5_m_per_s": 5.49, "resistivity_times_mean_free_path_1e-16_ohm_m2": 8.86, "lowest_plasma_frequency_eV": 4.29, "highest_plasma_frequency_eV": 6.19, "resistivity_times_mean_free_path_along_best_axis_1e-16_ohm_m2": 7.38, "resistivity_times_mean_free_path_along_worst_axis_1e-16_ohm_m2": 14.8}, "ground_state": {"method": "r²SCAN", "program": "dft", "energy_above_hull_meV_per_atom": 52, "magnetic_order": "none"}, "notes_on_the_results": {"notes": ["The plasma frequency is 6.19 eV in the ab plane and 4.29 along c, with a root mean square of 5.63. On their own k-mesh, these sums have 0.76 states per eV and atom at the Fermi level.", "The resistivity times λ is 7.38 × 10⁻¹⁶ Ω m² in the ab plane and 14.8 along c, with a harmonic mean of 8.86."]}, "run_times": {"this_property": ["r²SCAN single point with band energies, 5 runs (4 atoms, 576 k-points): from 10 s (bands at 105 k-points) to 20 s (bands at 605 k-points) on 4 vCPUs (AMD EPYC), summing to 76 s.", "BoltzTraP2, band interpolation and Boltzmann transport, 3 runs (4 atoms, 5 bands): from 4 s (105 irreducible k-points) to 6 s (605 irreducible k-points) on 4 vCPUs (AMD EPYC), summing to 15 s.", "Together these used 6.1 vCPU-minutes."]}}